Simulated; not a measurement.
{"formula": "Dy2S3", "space_group": "Pnma", "property": "relaxed structure and ground state", "method": {"name": "optB88-vdW", "program": "VASP 6.6.1", "in_general": "The crystal is relaxed with density functional theory in VASP, a plane-wave PAW code, using optB88-vdW, a nonlocal van der Waals functional, with spin. DFT starts from a learned potential's guess (PET-MAD or PET-OMat) where that lies near the starting structure, and from the starting structure too where the guess goes far. A few collinear magnetic orders are tried wherever a moment survives, and the relaxation keeps the starting symmetry unless such an order lowers it. All this is at 0 K, for perfectly ordered crystals, without zero-point energy, spin–orbit coupling or a Hubbard U. VASP gives the energies, forces and stresses, and our own optimiser moves the atoms and the cell, with the stress corrected for the finite cutoff.", "caveats": ["Holding 4f in the core can leave false steps in formation energy against La and Lu, which keep it in the valence. We haven't measured them in optB88-vdW. A frozen 4f shell overstates the lanthanides' contraction. In our r²SCAN tests against measured cells, insulators' volumes were typically 2% too large with Pr or Nd and 1 to 2% too small with Dy to Tm, against 0.5% too large with Y, La or Lu.", "Our PAW files hold the 4f electrons of Dy in the core, as those of a trivalent ion, so its 4f moments and levels are left out unless a method treats that shell by name."]}, "notes": ["Dy is calculated as trivalent, with its 4f electrons held in the core, so their moment and levels are left out.", "Holding 4f in the core can leave false steps in formation energy against La and Lu, which keep it in the valence. We haven't measured them in optB88-vdW. A frozen 4f shell overstates the lanthanides' contraction. In our r²SCAN tests against measured cells, insulators' volumes were typically 2% too large with Pr or Nd and 1 to 2% too small with Dy to Tm, against 0.5% too large with Y, La or Lu."], "values": {"volume_Å3_per_atom": 21.47, "density_g_per_cm3": 6.52, "formation_energy_eV_per_atom": -2.256, "band_gap_eV": 0.77, "least_direct_gap_eV": 0.79, "magnetic_order_without_4f_moments": "none"}, "structure": {"cell": {"a": 7.295, "b": 3.88, "c": 15.17}, "sites": [["Dy", "4c", 0.1402, 0.25, 0.2043], ["Dy", "4c", 0.2667, 0.25, 0.9572], ["S", "4c", 0.0089, 0.25, 0.392], ["S", "4c", 0.1507, 0.25, 0.7817], ["S", "4c", 0.3767, 0.25, 0.5675]], "relaxed_in": "optB88-vdW", "starting_structure": "a measured one from the Crystallography Open Database", "before_relaxation": {"space_group": "Pnma", "cell": {"a": 7.284, "b": 3.881, "c": 15.143}, "sites": [["Dy", "4c", 0.1406, 0.25, 0.2043], ["Dy", "4c", 0.2669, 0.25, 0.9571], ["S", "4c", 0.0093, 0.25, 0.3921], ["S", "4c", 0.1499, 0.25, 0.7816], ["S", "4c", 0.3754, 0.25, 0.567]]}}, "measured": ["Measured at an unlisted temperature: a = 7.284 Å, b = 3.881 Å and c = 15.143 Å (Meetsma et al., Acta Crystallographica C, 1991; COD 2000171). The relaxed volume is 0.3% larger. In the measured cell, the relaxed fractional coordinates put every atom within 0.02 Å of its measured place."], "notes_on_the_results": {"notes": ["Relaxed Dy₂S₃: space group Pnma, 20 atoms in the primitive cell, 21.47 Å³ per atom, 6.52 g/cm³", "Neighbours: Dy1 has 8 S at 2.73 to 3.06 Å. Dy2 has 7 S at 2.72 to 2.89 Å. S1 has 5 Dy at 2.72 to 3.06 Å. S2 has 5 Dy (2 at 2.73, 1 at 2.79 and 2 at 2.88 Å). S3 has 5 Dy (2 at 2.77, 2 at 2.84 and 1 at 2.87 Å). The shortest Dy–Dy distance is 3.86 Å.", "Formation energy: −2.256 eV per atom, from hcp Dy (space group P6_3/mmc) and orthorhombic S₈ (space group Fddd).", "Magnetism: no moments survive from a start with parallel spins. Dy's 4f moment is left out, since its 4f electrons are held in the core.", "Band gap (optB88-vdW): 0.77 eV, indirect, from a point near k = (0.42, 0, 0) to Γ. The least direct gap is 0.79 eV, at Γ. Here k is in the reciprocal axes of the conventional cell."]}, "run_times": {"this_calculation": ["The learned potential PET-OMat, first guess at the structure, which DFT may not use (20 atoms): 9 s on 4 vCPUs (Intel Xeon).", "VASP, optB88-vdW single point, 3 runs (20 atoms): from 43 s (12 k-points, spin-polarised, light settings) to 1.7 min (64 k-points) on 32 vCPUs (AMD EPYC), summing to 3.7 min.", "The learned potential PET-OMat, finite-difference Hessian to precondition DFT's relaxation (20 atoms): 13 s on 4 vCPUs (AMD EPYC).", "VASP, optB88-vdW relaxation (20 atoms, 24 k-points, 3 steps): 2.5 min on 32 vCPUs (AMD EPYC).", "VASP, optB88-vdW single point with band energies (20 atoms, 48 k-points, bands at 101 k-points): 2.9 min on 32 vCPUs (AMD EPYC).", "Together these used 4.9 vCPU-hours."]}}